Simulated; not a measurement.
{"material": "amorphous SiO₂/largely crystalline HfO₂ with an oxide layer of 75% Ti and 25% Be", "family": "dipole layers between amorphous silica and largely crystalline hafnia", "design": {"dopant": "Ti", "codopant": "Be", "share": 25}, "added_cations_1e14_per_cm2": {"Be": 1.81, "Ti": 5.44}, "method": "Learned potentials made this structure. NEP89 quenched the two films, and PET-MAD relaxed them, and then, with every mass set to 25 u, melted the middle of the stack at 5000 K, held it at 3200 K for 4.5 ps, cooled it to 1400 K in 9 ps and then to 100 K, and relaxed it. r²SCAN at 500 eV (PAW, Γ point, dipole correction) then relaxed it for up to 12 steps, towards 0.12 eV/Å. Atoms tagged 0 stayed where the potentials put them, and those tagged 2 moved as one body. The undoped stacks' and crystalline oxides' values were calculated beforehand in the DFT code, with the same PAW files. A threshold shift is the vacuum step of a blank, which is the same stack with a layer of HfO₂, less this stack's.", "check_against_measurements": "This method missed its check: for six elements, differences between mean shifts were 0.32 V off, where 0.25 was allowed and predicting no change gives 0.44. That supports a large change's direction, and not its size. The other quantities are unchecked. No measured shift was compared for Be. Measured with Ti alone, in other stacks: about +0.25 V for 1 nm of its oxide (Maeng et al., Applied Physics Letters 96, 082905, 2010).", "limits": "There is no silicon channel, gate metal or fixed charge, and the layer was put at the interface by hand. The potentials have no explicit long-range electrostatics. PET-MAD's energies favour large dipoles more than r²SCAN's do, so it probably exaggerates differences between layers. The slab's free faces can set its gap. The melt's height is fixed by an assumed volume for each oxide, which the added thickness mostly repeats.", "note": "This is one small glass. Its step scatters from glass to glass by 0.6 to 1.2 V, depending on the layer, so only the mean of many is a prediction. A state's shares are as the DFT code divides it among the atoms, and another division would give other shares.", "zero_of_the_shifts": "The blank only adds HfO₂ to HfO₂, which should shift nothing, yet its vacuum step lies 0.26 ± 0.05 V from that of the stack with no layer, for an unknown cause. So the zero of these shifts is unsure by about that much, and those from the blank were mostly more negative than the measured ones. This layer's mean shift is negative from the blank and positive from the stack with no layer, so the calculation doesn't show which way it moves a threshold.", "threshold_shift_of_all_cells_V": {"mean": -0.066, "standard_error": 0.066, "cells": 126, "mean_from_the_stack_with_no_layer": 0.199}, "r2SCAN": {"vacuum_step_hafnia_less_silica_eV": -2.388, "slab_gap_eV": 3.248, "highest_filled_state_shares": {"O": 0.96, "Si": 0.02, "Hf": 0.01, "Ti": 0.01, "Be": 0.0}, "lowest_empty_state_shares": {"O": 0.2, "Si": 0.0, "Hf": 0.04, "Ti": 0.76, "Be": 0.0}, "threshold_shift_V": 0.611, "largest_force_left_eV_per_angstrom": 0.09, "dopants": {"Be": {"effective_coordination_number": 3.35, "oxygen_bond_angstrom": 1.611, "share_of_its_oxygens_on_Si": 0.57, "share_of_its_oxygens_on_Hf": 0.71}, "Ti": {"effective_coordination_number": 4.35, "oxygen_bond_angstrom": 1.892, "share_of_its_oxygens_on_Si": 0.21, "share_of_its_oxygens_on_Hf": 0.75}}, "Si_O_Si_bridges": 43, "oxygens_on_one_Si": 10, "O_O_bonds": 0}, "structure_from_the_learned_potentials": {"cell_angstrom": [10.5, 10.5, 29.0], "elements": "O O Si O Si Si Si O O O O Si O O O O O O O Si O Si O Si O Si Si O O Si O Si O O O O O Si O O Si O Si Si O O Si O O O O Si Si O O O Si O Si O O O O O O O O Si O Si Si O O O O O Hf O O Hf Hf Hf O O Hf O O O O O Hf O O Hf Hf Hf Hf O O O O O Hf O Hf O O O Hf O O O O O O O Hf Hf Hf Hf Hf O Hf Hf O O O O O O Hf O O Hf O O O Hf O O Hf O O O Ti O O O Ti Ti O O Ti Be Ti Be O O O Ti O O O O O O", "tags": "1010111001001001011010101001001001000011101110100000010011100111011000101121211111112112222112121211112112212112222211111121211111112111122111111111111111111111111111", "positions_angstrom": [[3.518, 1.748, 10.17], [4.858, 1.587, 7.656], [3.994, 7.331, 10.159], [4.294, 5.002, 6.734], [9.47, 4.01, 12.104], [2.873, 2.532, 11.506], [0.467, 6.044, 14.572], [9.667, 4.363, 6.139], [8.791, 8.791, 8.282], [1.544, 1.58, 11.722], [9.619, 6.216, 7.802], [8.195, 3.984, 6.759], [2.606, 6.809, 10.896], [8.882, 0.385, 5.187], [7.023, 5.058, 6.403], [9.312, 3.315, 10.648], [2.601, 3.229, 5.923], [4.902, 10.026, 13.018], [7.302, 1.788, 10.274], [2.325, 1.642, 6.024], [0.489, 0.458, 13.841], [7.65, 1.052, 6.033], [9.332, 6.218, 14.486], [9.894, 7.629, 8.538], [6.09, 7.747, 12.827], [5.708, 5.776, 6.991], [1.197, 8.036, 6.263], [4.997, 6.176, 10.737], [0.794, 8.129, 7.86], [0.125, 5.529, 6.708], [3.768, 6.012, 13.096], [8.999, 10.402, 8.288], [2.305, 1.253, 7.627], [0.939, 7.32, 15.55], [0.942, 1.291, 5.281], [7.701, 0.554, 7.585], [5.988, 5.991, 8.579], [3.509, 1.893, 8.533], [1.079, 1.205, 16.228], [4.69, 8.706, 10.738], [2.527, 5.668, 12.108], [0.524, 9.231, 5.41], [5.726, 9.107, 11.952], [0.195, 1.499, 12.648], [9.193, 1.013, 12.164], [8.339, 3.732, 8.356], [9.111, 6.957, 11.319], [3.242, 3.494, 8.543], [4.696, 9.592, 7.099], [5.389, 7.23, 6.329], [7.774, 2.646, 5.98], [4.857, 0.524, 6.398], [4.173, 8.086, 7.007], [6.77, 4.249, 10.38], [3.883, 7.493, 8.501], [3.593, 0.827, 5.414], [7.908, 3.24, 9.855], [7.506, 7.98, 17.328], [6.419, 5.787, 10.104], [1.544, 5.079, 7.368], [6.196, 0.616, 5.5], [9.197, 9.011, 15.134], [2.465, 4.162, 11.443], [10.061, 7.511, 10.127], [0.556, 6.672, 5.642], [9.203, 0.201, 9.834], [9.785, 5.537, 11.721], [10.387, 0.167, 5.767], [2.803, 8.039, 6.146], [2.924, 4.26, 7.138], [8.144, 0.584, 11.004], [10.269, 0.291, 7.378], [5.025, 2.725, 20.544], [8.47, 1.065, 21.005], [6.084, 4.486, 21.989], [6.464, 9.77, 15.319], [1.809, 6.232, 22.966], [5.032, 6.243, 20.549], [0.673, 4.867, 15.744], [1.49, 6.312, 19.368], [3.331, 8.117, 16.805], [3.183, 1.01, 16.968], [2.188, 6.166, 17.471], [8.478, 7.862, 20.992], [9.494, 0.983, 22.744], [0.449, 4.521, 19.724], [0.35, 0.937, 19.556], [6.082, 0.985, 21.996], [8.28, 2.733, 23.09], [3.139, 7.984, 22.927], [6.972, 6.238, 21.371], [10.108, 6.263, 18.041], [5.679, 4.525, 18.021], [1.809, 9.729, 22.969], [4.064, 7.998, 21.044], [6.972, 2.734, 21.371], [1.434, 2.754, 19.303], [8.278, 6.227, 23.086], [7.644, 2.729, 19.252], [4.614, 2.358, 17.55], [1.745, 9.473, 17.368], [0.372, 8.046, 19.695], [9.496, 4.484, 22.731], [7.664, 0.904, 17.237], [6.557, 2.716, 17.386], [3.135, 0.981, 22.917], [0.058, 2.725, 22.027], [3.746, 4.097, 15.435], [6.972, 9.735, 21.374], [8.47, 4.497, 20.954], [2.553, 6.285, 21.13], [8.278, 9.729, 23.097], [0.057, 6.231, 22.03], [0.056, 9.729, 22.039], [6.082, 7.985, 21.998], [0.769, 4.478, 23.804], [4.104, 4.486, 21.107], [4.052, 0.977, 21.049], [3.75, 4.532, 17.422], [8.99, 4.56, 18.9], [0.725, 9.822, 15.418], [6.439, 2.916, 15.395], [9.494, 7.984, 22.739], [8.886, 8.008, 18.922], [3.137, 4.485, 22.915], [2.98, 8.025, 19.194], [2.891, 0.937, 19.108], [2.552, 9.753, 21.109], [7.736, 9.716, 19.507], [7.624, 6.224, 19.215], [7.72, 4.45, 14.828], [5.024, 9.747, 20.518], [0.769, 0.984, 23.813], [8.864, 0.86, 18.926], [4.713, 6.607, 17.371], [9.573, 9.679, 17.82], [3.02, 4.517, 19.353], [1.808, 2.73, 22.964], [0.768, 7.978, 23.811], [4.34, 9.813, 17.038], [1.485, 9.715, 19.316], [5.814, 4.661, 13.767], [4.455, 7.834, 15.078], [2.526, 2.674, 21.093], [7.857, 9.579, 16.355], [3.929, 2.564, 12.756], [7.041, 9.95, 11.431], [2.667, 9.528, 15.094], [0.252, 2.952, 16.263], [4.625, 9.958, 14.792], [8.141, 3.994, 12.984], [4.212, 1.248, 15.163], [5.249, 6.566, 13.938], [0.734, 6.184, 16.794], [4.762, 3.178, 14.298], [9.035, 7.782, 14.049], [7.637, 6.715, 10.615], [9.062, 7.957, 12.561], [1.302, 5.883, 13.212], [6.518, 6.191, 17.334], [7.917, 4.536, 17.105], [10.022, 2.85, 18.037], [9.268, 3.013, 15.41], [2.123, 3.071, 17.45], [6.648, 6.157, 15.502], [0.049, 3.122, 12.958]]}, "structure_after_r2SCAN": {"cell_angstrom": [10.5, 10.5, 29.0], "elements": "O O Si O Si Si Si O O O O Si O O O O O O O Si O Si O Si O Si Si O O Si O Si O O O O O Si O O Si O Si Si O O Si O O O O Si Si O O O Si O Si O O O O O O O O Si O Si Si O O O O O Hf O O Hf Hf Hf O O Hf O O O O O Hf O O Hf Hf Hf Hf O O O O O Hf O Hf O O O Hf O O O O O O O Hf Hf Hf Hf Hf O Hf Hf O O O O O O Hf O O Hf O O O Hf O O Hf O O O Ti O O O Ti Ti O O Ti Be Ti Be O O O Ti O O O O O O", "tags": "1010111001001001011010101001001001000011101110100000010011100111011000101121211111112112222112121211112112212112222211111121211111112111122111111111111111111111111111", "positions_angstrom": [[3.515, 1.765, 10.168], [4.858, 1.587, 7.656], [3.997, 7.364, 10.139], [4.294, 5.002, 6.734], [9.465, 4.049, 12.076], [2.854, 2.597, 11.46], [0.401, 6.174, 14.476], [9.667, 4.363, 6.139], [8.791, 8.791, 8.282], [1.534, 1.644, 11.696], [9.619, 6.216, 7.802], [8.195, 3.984, 6.759], [2.597, 6.87, 10.855], [8.882, 0.385, 5.187], [7.023, 5.058, 6.403], [9.33, 3.352, 10.626], [2.601, 3.229, 5.923], [4.85, 10.134, 12.899], [7.306, 1.828, 10.265], [2.325, 1.642, 6.024], [0.464, 0.528, 13.814], [7.65, 1.052, 6.033], [9.259, 6.326, 14.41], [9.894, 7.629, 8.538], [6.068, 7.844, 12.78], [5.708, 5.776, 6.991], [1.197, 8.036, 6.263], [4.999, 6.217, 10.743], [0.794, 8.129, 7.86], [0.125, 5.529, 6.708], [3.711, 6.08, 13.068], [8.999, 10.402, 8.288], [2.305, 1.253, 7.627], [0.848, 7.473, 15.431], [0.942, 1.291, 5.281], [7.701, 0.554, 7.585], [5.988, 5.991, 8.579], [3.509, 1.893, 8.533], [1.046, 1.338, 16.166], [4.691, 8.754, 10.678], [2.49, 5.737, 12.057], [0.524, 9.231, 5.41], [5.708, 9.186, 11.885], [0.184, 1.562, 12.615], [9.18, 1.078, 12.146], [8.339, 3.732, 8.356], [9.096, 7.004, 11.284], [3.242, 3.494, 8.543], [4.696, 9.592, 7.099], [5.389, 7.23, 6.329], [7.774, 2.646, 5.98], [4.857, 0.524, 6.398], [4.173, 8.086, 7.007], [6.788, 4.288, 10.399], [3.883, 7.493, 8.501], [3.593, 0.827, 5.414], [7.912, 3.275, 9.853], [7.467, 8.14, 17.21], [6.417, 5.816, 10.1], [1.544, 5.079, 7.368], [6.196, 0.616, 5.5], [9.122, 9.127, 15.027], [2.422, 4.225, 11.407], [10.09, 7.517, 10.118], [0.556, 6.672, 5.642], [9.212, 0.223, 9.83], [9.745, 5.584, 11.716], [10.387, 0.167, 5.767], [2.803, 8.039, 6.146], [2.924, 4.26, 7.138], [8.148, 0.625, 10.981], [10.269, 0.291, 7.378], [5.014, 2.899, 20.405], [8.459, 1.239, 20.862], [6.07, 4.662, 21.847], [6.396, 9.911, 15.204], [1.796, 6.408, 22.824], [5.022, 6.42, 20.411], [0.639, 5.023, 15.657], [1.469, 6.485, 19.247], [3.332, 8.282, 16.736], [3.16, 1.167, 16.827], [2.153, 6.345, 17.348], [8.461, 8.04, 20.854], [9.481, 1.159, 22.602], [0.435, 4.694, 19.604], [0.33, 1.09, 19.425], [6.069, 1.161, 21.854], [8.267, 2.909, 22.948], [3.125, 8.16, 22.785], [6.958, 6.414, 21.229], [10.089, 6.433, 17.92], [5.65, 4.683, 17.9], [1.796, 9.905, 22.827], [4.059, 8.173, 20.914], [6.959, 2.91, 21.229], [1.417, 2.918, 19.168], [8.265, 6.404, 22.944], [7.616, 2.889, 19.118], [4.579, 2.516, 17.433], [1.696, 9.578, 17.279], [0.35, 8.226, 19.575], [9.482, 4.66, 22.589], [7.611, 1.058, 17.115], [6.508, 2.866, 17.269], [3.121, 1.158, 22.775], [0.044, 2.902, 21.885], [3.754, 4.276, 15.324], [6.959, 9.912, 21.232], [8.457, 4.662, 20.815], [2.545, 6.459, 20.998], [8.264, 9.906, 22.955], [0.043, 6.407, 21.888], [0.043, 9.905, 21.897], [6.068, 8.161, 21.856], [0.756, 4.655, 23.662], [4.092, 4.663, 20.967], [4.039, 1.156, 20.908], [3.726, 4.707, 17.295], [8.98, 4.725, 18.762], [0.662, 9.903, 15.391], [6.425, 3.057, 15.29], [9.481, 8.16, 22.597], [8.869, 8.182, 18.781], [3.123, 4.661, 22.774], [2.971, 8.192, 19.079], [2.868, 1.108, 18.983], [2.559, 9.925, 20.984], [7.734, 9.887, 19.372], [7.607, 6.393, 19.091], [7.702, 4.603, 14.733], [5.019, 9.923, 20.375], [0.755, 1.16, 23.671], [8.848, 1.038, 18.778], [4.692, 6.776, 17.289], [9.54, 9.847, 17.648], [3.002, 4.692, 19.223], [1.795, 2.907, 22.822], [0.754, 8.154, 23.669], [4.308, 9.984, 16.964], [1.481, 9.886, 19.213], [5.824, 4.805, 13.653], [4.399, 7.988, 14.988], [2.515, 2.849, 20.956], [7.791, 9.738, 16.224], [3.937, 2.67, 12.685], [7.041, 9.998, 11.399], [2.628, 9.703, 15.038], [0.236, 3.082, 16.149], [4.555, 10.091, 14.666], [8.13, 4.012, 12.943], [4.186, 1.393, 15.053], [5.198, 6.682, 13.876], [0.706, 6.343, 16.685], [4.77, 3.339, 14.193], [8.966, 7.899, 13.972], [7.63, 6.768, 10.582], [9.045, 8.043, 12.491], [1.251, 5.998, 13.133], [6.493, 6.344, 17.234], [7.893, 4.708, 16.988], [10.009, 3.005, 17.939], [9.233, 3.151, 15.344], [2.094, 3.258, 17.32], [6.581, 6.308, 15.405], [0.051, 3.183, 12.944]]}, "run_times": ["melt and quench of 2 cells with the learned potential PET-MAD, 64 runs (166 atoms): 2,324 to 5,666 s each on 4 vCPUs (AMD EPYC, Intel Xeon).", "r²SCAN relaxation, 128 runs (166 atoms): 115 to 806 s each on 16 vCPUs (AMD EPYC, Intel Xeon).", "HSE06 single point, 4 runs (166 atoms): 637 to 804 s each on 16 vCPUs (AMD EPYC, Intel Xeon)."]}